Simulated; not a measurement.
{"formula": "LaZnSbO", "space_group": "P4/nmm", "property": "vacancy", "of": {"defect": "Zn vacancy", "charge": 0}, "method": {"name": "r²SCAN supercell, relaxed in a fixed cell", "program": "dft", "known_error": "In 25 pure metals the vacancy's energy was 0.3 eV from the measured one on average and up to 1.1 eV off, and five vacancies other than O's in compounds with a gap were 0.2 to 1.1 eV too low; no alloy or metallic compound was checked, and of magnetic compounds only two oxides, whose O vacancies were 0.3 and 0.9 eV too high."}, "notes": ["It is in a supercell of 64 atoms that repeats every 12.0 Å.", "In the compound the chemical potential of Zn is at most its element's, and wherever it is lower, the vacancy costs less by as much.", "This functional tends to spread holes that may really be localised, with a distortion and a deep level, and no starting structure was made to localise a single one.", "Only the neutral defect was calculated, though in a crystal with a gap a charged one may cost less.", "The values leave out spin–orbit coupling.", "The remaining notes are on the crystal's structure and ground state.", "With spin–orbit coupling a gap in r²SCAN is usually too narrow, so it needn't be nearer the real one than the gap without."], "caution": "Some of these results are doubtful; see the notes after them.", "structure": {"origin_choice": 2, "cell": {"a": 4.228, "c": 9.602}, "sites": [["La", "2c", 0.25, 0.25, 0.3796], ["Zn", "2a", 0.75, 0.25, 0], ["Sb", "2c", 0.25, 0.25, 0.8226], ["O", "2b", 0.75, 0.25, 0.5]], "relaxed_in": "r²SCAN", "starting_structure": "a calculated one from the Materials Project"}, "values": {"formation_energy_with_its_atom_put_in_its_element_eV": 0.55, "the_same_with_no_atom_moved_eV": 0.77, "element_as": "hcp Zn (space group P6_3/mmc)", "change_of_net_moment_muB": 0.0}, "ground_state": {"method": "r²SCAN", "program": "dft", "energy_above_hull_meV_per_atom": 0, "magnetic_order": "none"}, "notes_on_the_results": {"notes": ["Relaxing moves the nearest atoms: 4 Sb by 0.02 Å inwards; 4 Zn by 0.16 Å inwards.", "The crystal's gap in r²SCAN is 0.20 eV, and the vacancy leaves 2.0 holes in the valence band or near it. Electrons or holes crowd the band of so small a cell, and an estimate of that, 0.18 eV, has been taken off the energy. Even so, the vacancy's energy can lie 0.5 eV from a lone one's.", "A learned potential (PET-OMat) gave DFT its first guess, and found no other low minimum by pushing the atoms around this vacancy. Two further starting structures for DFT had a new bond between two of the vacancy's anions. Those gave no clearly lower form. Also relaxed: the same site from a starting structure with bonded anions, 0.80 eV higher (its largest move is Sb's 0.80 Å and its shortest new contact is Sb–Sb at 3.00 Å).", "The remaining notes are on the crystal's structure and ground state.", "In r²SCAN, a gap as narrow as this crystal's is often half the real one, or less."]}, "run_times": {"this_property": ["The learned potential PET-OMat, relaxations of a supercell with a vacancy (63 atoms, 1 defect position): 31 s on 16 vCPUs (Intel Xeon).", "r²SCAN relaxation in a fixed cell, 4 runs (2×2×2 k-mesh): from 16 s (63 atoms, 5 steps) to 45 s (63 atoms, 6 steps) on 16 vCPUs (AMD EPYC), summing to 1.9 min.", "r²SCAN single point, 7 runs (63 atoms): from 28 s to 54 s (both of those: 2×2×2 k-mesh, spin-polarised) on 16 vCPUs (AMD EPYC), summing to 4.4 min.", "r²SCAN single point, 2 runs: 8 s (8 atoms, 64 k-points) and 35 s (63 atoms, 2×2×2 k-mesh) on 4 vCPUs.", "Together these used 1.9 vCPU-hours.", "Its runs, timed or not, include those on the perfect crystal, but not any shared ones behind its element's energy."]}}